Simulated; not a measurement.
{"fragment": "Ir(cyclo[CCHCHCHCH])(CO)2", "formula": "IrC7H4O2", "face": "IrSi(011)", "about": "Part of a network of reactions for the thermal atomic layer deposition of IrSi on itself. The slab was cut from the crystal at rev-vdW-DF2's lattice (a = 5.556, b = 3.295, c = 6.265 Å), and is 7.4 Å thick, with its lowest 50% of atoms held and Si outermost. In rev-vdW-DF2 it had the lowest surface energy, by only 1 to 3%, of 38 endings of 9 low-index faces that aren't polar, each in its smallest cell, at chemical potentials midway between those of the film's equilibria with its two neighbouring solids. In rev-vdW-DF2's tests of this slab with Cl, CO and an adatom, a finer k-mesh than the energies' moved an energy of adsorption by up to 0.03 eV (1.6%), and more held layers by 0.07 eV (4.1%), where the percentages are of those energies' mean size.", "method": "Plane-wave PAW DFT. rev-vdW-DF2 made the structures and vibrations, from starts that learned potentials proposed, and r²SCAN+rVV10, optB88-vdW and RPBE are single points on those structures. optB88-vdW is close kin to rev-vdW-DF2, so their agreement shows little, and RPBE has no dispersion, so it binds large fragments too weakly. A star marks what is adsorbed. Each fragment is alone in its cell on a clean face, where a film that grows is crowded and rough. Energies are electronic, with no zero-point energy unless they say so. The slab is Ir48Si48, with its lowest 48 atoms held, in a cell of 1.57 nm² by 25 Å, with a dipole correction. Its k-mesh is 2×2 shifted for structures and 2×2 shifted for energies, which are extrapolated from a Gaussian smearing of 0.2 eV. Each energy had a search for lower electronic states. rev-vdW-DF2's also tested for a magnet, and the other methods have spin only where it found one. Free molecules and solids were relaxed in rev-vdW-DF2 too, in cells and meshes of their own, and each method has one cutoff for them and the slab. Atoms count as bonded within 1.22 times the sum of their covalent radii plus 0.1 Å, and hollows of different stacking aren't told apart. Wavenumbers are with the slab held still, so by the reduced mass the stretch of a bond to one of its atoms is too low, by up to about half where that atom is much the lighter.", "search": "The learned potential PET-MAD relaxed 112 starts, which were made by docking it at random sites. It then tried 96 changes to the lowest. Another learned potential relaxed 144 more starts. DFT relaxed 4 of the proposed structures.", "known_errors": ["Against 9 binding energies of H, O and small molecules on Ru, Rh and Ir, derived from measurements, the mean absolute error was 0.33 eV (29% of the mean size) in rev-vdW-DF2, 0.49 (43%) in r²SCAN+rVV10, 0.33 (29%) in optB88-vdW and 0.29 (25%) in RPBE. In rev-vdW-DF2, all of them were too strong. RPBE's error is mostly that of NH₃ and two alkanes, which it binds too weakly or not at all. In rev-vdW-DF2, 7 differences between them of over 0.2 eV (0.61 on average) were 25% off, and 100% had the right sign. So rev-vdW-DF2 missed our pass mark (0.2 eV and 25%, with differences under 50% off and 85% right in sign). Trends between faces are barely tested. No measured case had a halogen, a precursor or a large ligand, or was on Mo or a compound.", "In all 26 whole reactions that were checked against tabulated enthalpies (of metal halides, carbonyls and RuO₄), all four methods put the way from the gaseous precursor to the film too far uphill, by a mean 1.6 to 1.9 eV a molecule (47% to 57% of the mean size). Their spread doesn't show this error, and how it's shared among the steps is unknown.", "A random 75 early fragments were searched again, about three times as hard and from another seed. In rev-vdW-DF2 that found a state over 0.1 eV lower (3% of a mean formation energy) in 6 of them, by at most 0.8 eV. The larger ones among them had had about 50 to 65 starts on PET-MAD, where later ones have 112."], "first_starts_that_became_something_else_on_PET-MAD": {"Ir(cyclo[CCHCHCHCH])(CO)* + CO*": 4, "Ir(cyclo[C(CO)CHCHCHCH])(CO)*": 4, "Ir(cyclo[CCCHCHCH])(CO)2* + H*": 1, "Ir(cyclo[C(CO)CHCHCHCH])* + CO*": 1}, "formation_energy_eV": {"reaction": "Ir(solid) + 7 CH4(g) + 2 H2O(g) → Ir(cyclo[CCHCHCHCH])(CO)2* + 14 H2(g)", "rev-vdW-DF2": 7.96, "r²SCAN+rVV10": 8.82, "optB88-vdW": 7.96, "RPBE": 10.09, "range": "2.13 eV, 24% of their mean size (0.86 eV without RPBE)", "signs": "agree"}, "in_rev-vdW-DF2": {"bonded": "Ir to 3 Ir and 2 Si; C to 1 Ir (×2); C to 1 Si (×2)", "bonds_to_the_slab_Å": {"Ir1–Si(s)": [2.42, 2.74], "Ir1–Ir(s)": [2.79, 2.86, 2.9], "C2–Ir(s)": [2.15], "C3–Si(s)": [1.99], "C9–Si(s)": [1.95], "C13–Ir(s)": [2.11]}, "own_bonds_Å": {"Ir1–C2": 2.17, "C2–C3": 1.53, "C3–C5": 1.48, "C5–C7": 1.35, "C2–C9": 1.54, "C7–C9": 1.48, "Ir1–C11": 1.86, "C11–O12": 1.16, "Ir1–C13": 2.02, "C13–O14": 1.19}, "bader_charge_e": -1.48, "bader_charges_e": {"Ir1": 0.15, "C2": -0.22, "C3": -0.51, "C5": -0.04, "C7": -0.03, "C9": -0.54, "C11": 0.94, "O12": -1.1, "C13": 0.79, "O14": -1.11}, "work_function_eV": {"clean": 4.95, "with_it": 5.05}, "d_band_centre_of_the_bonded_atoms_when_clean_eV": -2.12, "largest_move_of_a_slab_atom_Å": 0.27, "poses_and_their_eV_above_it_on_the_structures_mesh": [["Ir to 3 Ir and 2 Si; C to 1 Ir (×2); C to 1 Si (×2)", 0.0], ["Ir to 3 Ir and 2 Si; C to 1 Ir; C to 1 Si (×2)", 0.08], ["Ir to 4 Ir and 2 Si; C to 1 Ir; C to 1 Si (×2)", 0.1], ["Ir to 4 Ir and 2 Si; C to 1 Ir (×2); C to 1 Si (×2); O to 1 Si", 0.12]], "structure_Å": "Ir1 0.00 0.00 1.10; C2 0.82 -1.99 1.39; C3 0.25 -3.30 1.91; H4 -0.82 -3.30 2.18; C5 1.23 -3.83 2.89; H6 1.06 -4.73 3.48; C7 2.36 -3.09 2.89; H8 3.25 -3.29 3.49; C9 2.25 -1.92 1.99; H10 2.51 -0.97 2.49; C11 -0.80 0.11 2.77; O12 -1.27 0.16 3.83; C13 1.70 1.04 1.44; O14 2.23 1.68 2.29; Si(s) -0.02 0.09 -1.64; Ir(s) 0.74 -2.05 -0.75; Ir(s) 2.22 0.48 -0.52; Ir(s) -1.95 -1.13 -0.72; Si(s) -1.80 1.24 0.06; Si(s) 0.42 -4.30 0.21; Si(s) 3.04 -1.82 0.21"}, "notes_on_the_results": {"doubts": ["It has a ring that lies on the slab, and holds its Ir by only one carbon, so it's well on the way to splitting."]}, "run_times": ["a search for a fragment's poses with the learned potential PET-MAD (110 atoms): 1,212 s on 16 vCPUs (Intel Xeon).", "relaxations with a learned potential, and not DFT (110 atoms): 33 s on one shared H100.", "rev-vdW-DF2 relaxation of a slab, 5 runs (96 to 110 atoms): 55 to 274 s each on 16 vCPUs (AMD EPYC, Intel Xeon).", "rev-vdW-DF2 single point on a slab, with a search for lower electronic states, 4 runs (96 to 110 atoms): 29 to 349 s each on 16 vCPUs (AMD EPYC).", "r²SCAN+rVV10 single point on a slab, with a search for lower electronic states, 2 runs (96 to 110 atoms): 116 to 210 s each on 16 vCPUs (AMD EPYC).", "optB88-vdW single point on a slab, with a search for lower electronic states, 2 runs (96 to 110 atoms): 31 to 51 s each on 16 vCPUs (AMD EPYC).", "RPBE single point on a slab, with a search for lower electronic states, 2 runs (96 to 110 atoms): 21 to 32 s each on 16 vCPUs (AMD EPYC).", "rev-vdW-DF2 force constants of an adsorbate by finite differences in the DFT code, 3 runs (110 atoms): 492 to 972 s each on 16 vCPUs (AMD EPYC, Intel Xeon)."]}